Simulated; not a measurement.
{"formula": "CeTcH4", "space_group": "Ama2", "property": "band gap", "method": {"name": "HSE06, without phonons or spin–orbit coupling", "program": "dft", "known_error": "We have no test on such magnets, and in our tests on 44 magnetic insulators of 3d metals HSE06 missed the measured gap by 0.7 eV on average."}, "notes": ["HSE06's band edges were sought on its k-mesh, at points where the ground state's bands lie at or near their edges, and where its own levels pointed to a narrower gap. So a place that symmetry doesn't fix is usually taken from those bands, and is only rough.", "Coordinates of k are in the reciprocal axes of the conventional cell.", "The remaining notes are on the crystal's structure and ground state.", "r²SCAN leaves the 4f electron of trivalent Ce at the Fermi level, which can make an insulator a metal. A partly filled 4f shell has several states in r²SCAN, and a calculation can end in one that is up to 0.1 eV per atom above the lowest.", "r²SCAN can choose the wrong magnetic order, or give one to a crystal that really has none."], "values": {"band_gap_eV": 1.77, "gap_type": "indirect", "valence_top_at": "Γ", "conduction_bottom_at": "near k = (0.4, 0.5, 0.5)", "least_direct_gap_eV": 2.11, "least_direct_gap_at": "zone-boundary point k = (0, 0.5, 0.5)"}, "structure": {"cell": {"a": 5.176, "b": 12.366, "c": 3.737}, "sites": [["Ce", "4b", 0.25, 0.1325, 0], ["Tc", "4b", 0.25, 0.404, 0.0036], ["H", "4a", 0, 0, 0.5927], ["H", "4b", 0.25, 0.401, 0.5049], ["H", "8c", 0.0141, 0.3058, 0.9967]], "relaxed_in": "r²SCAN", "starting_structure": "a calculated one from the Alexandria database"}, "ground_state": {"method": "r²SCAN", "program": "dft", "energy_above_hull_meV_per_atom": 0, "band_gap_eV": 0.17, "magnetic_order": "antiferromagnetic"}, "notes_on_the_results": {"notes": ["The remaining notes are on the crystal's structure and ground state.", "The crystal's relaxation began in space group Cmcm with 12 atoms in the primitive cell, and didn't keep that symmetry.", "Against the structure on which the magnetic orders were first compared, the lowest one's relaxation shifts atoms by up to 0.29 Å."]}, "run_times": {"this_property": ["HSE06 single point with band energies (12 atoms, 60 k-points, bands at 12 k-points, spin-polarised): 7.1 min on 16 vCPUs (Intel Xeon)."]}}